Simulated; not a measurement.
{"formula": "Cs3Fe2F9", "space_group": "P6_3/mmc", "property": "phonon spectrum", "method": {"name": "harmonic phonons by finite displacements in r²SCAN+U", "program": "The DFT code for the forces and phonopy 4.13 for the interpolation, with our own scripts for the force constants and sums", "known_error": "In our tests of r²SCAN on magnetic insulators, mostly with a U, the highest optical frequency at Γ, without any longitudinal shift, was typically 1% from the measured one and at worst 35% (17 crystals), and the entropy, which lacks the spins' part, up to 22% too low (4)."}, "notes": ["The force constants are from frozen waves at 4 distinct wavevectors, on a superlattice that is at least 12 Å across.", "The LO–TO splitting is from Born charges and ε∞ found by perturbation theory with PBEsol+U, on the crystal as relaxed in PBEsol+U, with a U of 3.5 eV on Fe, so the longitudinal modes and the highest frequency are less sure than the rest.", "The optical frequencies at Γ are without the shift of the longitudinal modes.", "The sums over the modes are given whether or not the crystal survives to each temperature, and leave out anharmonicity, thermal expansion and the spins' part.", "An instability between the calculated wavevectors could be missed, as could a weak one to a uniform strain.", "The Debye temperature is that of a Debye spectrum with the same mean frequency, and can lie far from the usual one, which rests on the sound waves.", "The dispersion's lines are in the reciprocal axes of the conventional cell, and run from Γ up to the wave that doubles the primitive cell. A point with * is interpolated, which is least sure for the lowest branches, and can make a real mode imaginary. At ζ = 0 the longitudinal modes have their shift for that direction.", "The remaining notes are on the crystal's structure and ground state.", "The crystal's relaxation began in space group P-62c with 28 atoms in the primitive cell, and ended within 0.03 Å of the higher symmetry of space group P6_3/mmc.", "In our tests on five chlorides and bromides, the gap in r²SCAN with a U was up to 1.5 eV too narrow. We have tested no fluoride, whose gap may be several eV too narrow.", "r²SCAN+U can choose the wrong magnetic order, or give one to a crystal that really has none."], "caution": "The crystal's structure or ground state is in some doubt; see the notes after the results.", "values": {"has_imaginary_modes": false, "highest_frequency_cm-1": 578, "optical_frequencies_at_gamma_cm-1": [36, 36, 38, 38, 46, 54, 58, 60, 61, 61, 62, 66, 66, 71, 71, 82, 82, 90, 91, 91, 91, 93, 93, 94, 94, 95, 95, 108, 117, 141, 141, 148, 148, 161, 161, 161, 161, 165, 167, 182, 182, 192, 192, 199, 199, 200, 200, 202, 205, 210, 257, 280, 282, 282, 282, 282, 283, 283, 283, 283, 293, 331, 331, 331, 331, 375, 436, 444, 445, 511, 511, 516, 516, 521, 521, 527, 527, 534, 552, 569, 574], "highest_longitudinal_frequency_at_gamma_cm-1": 578, "frequencies_at_zone_boundary_cm-1": {"A": [19, 19, 19, 19, 30, 30, 52, 52, 52, 52, 53, 53, 69, 69, 69, 69, 71, 71, 86, 86, 90, 90, 92, 92, 92, 92, 94, 94, 94, 94, 113, 113, 144, 144, 144, 144, 161, 161, 161, 161, 166, 166, 187, 187, 187, 187, 200, 200, 200, 200, 203, 203, 248, 248, 282, 282, 282, 282, 283, 283, 283, 283, 288, 288, 331, 331, 331, 331, 435, 435, 445, 445, 513, 513, 513, 513, 525, 525, 525, 525, 554, 554, 572, 572], "M": [41, 41, 42, 43, 44, 47, 48, 50, 52, 53, 57, 62, 62, 64, 65, 66, 68, 77, 79, 85, 88, 91, 92, 92, 94, 94, 95, 100, 104, 108, 116, 126, 142, 148, 151, 155, 161, 161, 161, 163, 170, 172, 179, 180, 189, 190, 197, 198, 200, 205, 206, 210, 214, 254, 268, 283, 284, 284, 284, 288, 291, 291, 302, 305, 330, 330, 342, 350, 367, 387, 436, 440, 510, 516, 520, 521, 528, 531, 534, 542, 542, 562, 563, 576], "L": [42, 42, 43, 43, 44, 44, 49, 49, 51, 51, 62, 62, 63, 63, 66, 66, 71, 71, 82, 82, 91, 91, 93, 93, 93, 93, 96, 96, 106, 106, 122, 122, 145, 145, 153, 153, 161, 161, 162, 162, 171, 171, 184, 184, 187, 187, 195, 195, 198, 198, 212, 212, 234, 234, 281, 281, 283, 283, 284, 284, 291, 291, 304, 304, 330, 330, 346, 346, 378, 378, 438, 438, 513, 513, 525, 525, 525, 525, 533, 533, 561, 561, 566, 566]}, "dispersion_cm-1": {"(ζ, 0, 0)": {"ζ = 0": [0, 0, 0, 36, 36, 38, 38, 46, 54, 58, 60, 61, 61, 62, 66, 68, 71, 71, 82, 82, 90, 91, 91, 91, 93, 93, 94, 94, 95, 108, 117, 124, 141, 141, 148, 154, 161, 161, 161, 161, 165, 167, 182, 182, 192, 192, 199, 199, 200, 202, 202, 205, 210, 257, 280, 282, 282, 282, 283, 283, 283, 283, 293, 294, 331, 331, 331, 334, 375, 436, 444, 445, 511, 511, 516, 516, 521, 521, 527, 534, 552, 569, 574, 578], "ζ = 1/4*": [24, 24, 36, 40, 42, 43, 46, 48, 52, 53, 60, 62, 63, 65, 66, 67, 68, 69, 74, 82, 86, 91, 92, 94, 94, 96, 98, 99, 102, 112, 115, 121, 142, 147, 148, 154, 161, 161, 161, 163, 168, 169, 181, 185, 189, 191, 198, 198, 199, 201, 203, 210, 210, 256, 270, 283, 283, 283, 284, 287, 287, 290, 299, 299, 330, 330, 338, 341, 371, 408, 440, 443, 510, 515, 516, 521, 527, 527, 533, 533, 548, 565, 567, 578], "ζ = 1/2": [41, 41, 42, 43, 44, 47, 48, 50, 52, 53, 57, 62, 62, 64, 65, 66, 68, 77, 79, 85, 88, 91, 92, 92, 94, 94, 95, 100, 104, 108, 116, 126, 142, 148, 151, 155, 161, 161, 161, 163, 170, 172, 179, 180, 189, 190, 197, 198, 200, 205, 206, 210, 214, 254, 268, 283, 284, 284, 284, 288, 291, 291, 302, 305, 330, 330, 342, 350, 367, 387, 436, 440, 510, 516, 520, 521, 528, 531, 534, 542, 542, 562, 563, 576]}, "(ζ, ζ, 0)": {"ζ = 0": [0, 0, 0, 36, 36, 38, 38, 46, 54, 58, 60, 61, 61, 62, 66, 68, 71, 71, 82, 82, 90, 91, 91, 91, 93, 93, 94, 94, 95, 108, 117, 124, 141, 141, 148, 154, 161, 161, 161, 161, 165, 167, 182, 182, 192, 192, 199, 199, 200, 202, 202, 205, 210, 257, 280, 282, 282, 282, 283, 283, 283, 283, 293, 294, 331, 331, 331, 334, 375, 436, 444, 445, 511, 511, 516, 516, 521, 521, 527, 534, 552, 569, 574, 578], "ζ = 1/3*": [41, 41, 46, 46, 49, 51, 57, 58, 58, 58, 58, 59, 59, 60, 60, 60, 64, 76, 79, 85, 88, 88, 92, 95, 95, 95, 95, 102, 105, 105, 117, 127, 145, 145, 153, 153, 159, 159, 164, 164, 171, 173, 179, 184, 184, 195, 195, 200, 203, 203, 208, 208, 210, 254, 268, 284, 284, 288, 289, 289, 291, 291, 299, 299, 329, 329, 348, 348, 366, 383, 435, 439, 512, 512, 528, 528, 531, 533, 533, 533, 557, 557, 561, 562], "ζ = 1/2": [41, 41, 42, 43, 44, 47, 48, 50, 52, 53, 57, 62, 62, 64, 65, 66, 68, 77, 79, 85, 88, 91, 92, 92, 94, 94, 95, 100, 104, 108, 116, 126, 142, 148, 151, 155, 161, 161, 161, 163, 170, 172, 179, 180, 189, 190, 197, 198, 200, 205, 206, 210, 214, 254, 268, 283, 284, 284, 284, 288, 291, 291, 302, 305, 330, 330, 342, 350, 367, 387, 436, 440, 510, 516, 520, 521, 528, 531, 534, 542, 542, 562, 563, 576]}, "(0, 0, ζ)": {"ζ = 0": [0, 0, 0, 36, 36, 38, 38, 46, 54, 58, 60, 61, 61, 66, 66, 71, 71, 75, 82, 90, 90, 91, 91, 91, 93, 93, 94, 94, 95, 95, 108, 117, 141, 141, 148, 148, 161, 161, 161, 161, 165, 167, 182, 182, 192, 192, 199, 199, 200, 200, 202, 205, 239, 257, 280, 282, 282, 282, 282, 283, 283, 283, 283, 293, 331, 331, 331, 331, 430, 436, 444, 445, 511, 511, 516, 516, 521, 521, 527, 527, 552, 556, 569, 574], "ζ = 1/4*": [9, 9, 16, 28, 28, 42, 45, 45, 54, 54, 58, 58, 66, 67, 67, 70, 70, 74, 83, 89, 90, 90, 92, 92, 93, 93, 93, 93, 94, 94, 110, 116, 142, 142, 147, 147, 161, 161, 161, 161, 166, 167, 183, 183, 190, 190, 199, 199, 200, 200, 202, 204, 241, 254, 282, 282, 282, 282, 283, 283, 283, 283, 283, 292, 331, 331, 331, 331, 432, 436, 444, 445, 511, 511, 515, 515, 523, 523, 527, 527, 552, 556, 570, 573], "ζ = 1/2": [19, 19, 19, 19, 30, 30, 52, 52, 52, 52, 53, 53, 69, 69, 69, 69, 71, 71, 86, 86, 90, 90, 92, 92, 92, 92, 94, 94, 94, 94, 113, 113, 144, 144, 144, 144, 161, 161, 161, 161, 166, 166, 187, 187, 187, 187, 200, 200, 200, 200, 203, 203, 248, 248, 282, 282, 282, 282, 283, 283, 283, 283, 288, 288, 331, 331, 331, 331, 435, 435, 445, 445, 513, 513, 513, 513, 525, 525, 525, 525, 554, 554, 572, 572]}}, "density_of_states": {"bin_width_cm-1": 40, "percent_of_modes": [3, 20, 14, 6, 15, 5, 2, 11, 5, 2, 2, 1, 3, 8, 4]}, "mean_frequency_cm-1": 222, "mean_frequency_by_element_cm-1": {"Cs": 63, "Fe": 272, "F": 264}, "debye_temperature_of_the_mean_frequency_K": 425, "widest_gap_cm-1": 65, "branch_groups": [{"branches": 32, "range_cm-1": [0, 127], "kinetic_energy_percent": {"Cs": 56, "F": 33, "Fe": 11}}, {"branches": 22, "range_cm-1": [141, 257], "kinetic_energy_percent": {"F": 87, "Fe": 12}}, {"branches": 10, "range_cm-1": [268, 305], "kinetic_energy_percent": {"F": 84, "Fe": 16}}, {"branches": 4, "range_cm-1": [329, 350], "kinetic_energy_percent": {"F": 96}}, {"branches": 4, "range_cm-1": [366, 445], "kinetic_energy_percent": {"F": 79, "Fe": 21}}, {"branches": 12, "range_cm-1": [510, 578], "kinetic_energy_percent": {"F": 74, "Fe": 26}}], "zero_point_energy_meV_per_atom": 41.2, "vibrational_free_energy_meV_per_atom": {"50 K": 40, "100 K": 36, "200 K": 16, "298 K": -12, "600 K": -142, "1000 K": -371}, "vibrational_entropy_J_per_K_mol_atoms": {"50 K": 5.1, "100 K": 12.5, "200 K": 24.1, "298 K": 32.4, "600 K": 48.6, "1000 K": 61.1}, "isochoric_heat_capacity_J_per_K_mol_atoms": {"50 K": 7.8, "100 K": 13.7, "200 K": 19.5, "298 K": 22.0, "600 K": 24.1, "1000 K": 24.6}, "isochoric_specific_heat_at_298_K_J_per_g_K": 0.451, "mean_on_site_force_constant_N_per_m": {"Cs": 36, "Fe": 352, "F": 103}, "rms_displacement_along_one_axis_at_298_K_Å": {"Cs": 0.144, "Fe": 0.119, "F": 0.148}, "rms_displacement_along_one_axis_at_0_K_Å": {"Cs": 0.048, "Fe": 0.046, "F": 0.071}, "rms_displacement_by_axis_at_298_K_Å": {"Cs": {"c": 0.157, "perpendicular to c": 0.137}, "Fe": {"c": 0.12, "perpendicular to c": 0.118}, "F": {"c": 0.145, "perpendicular to c": 0.149}}}, "structure": {"cell": {"a": 6.34, "c": 14.755}, "sites": [["Cs", "2c", "1/3", "2/3", 0.25], ["Cs", "4f", "1/3", "2/3", 0.5687], ["Fe", "4e", 0, 0, 0.1513], ["F", "6h", 0.867, 0.734, 0.25], ["F", "12k", 0.151, 0.302, 0.093]], "relaxed_in": "r²SCAN+U (U = 2.5 eV on Fe)", "starting_structure": "a calculated one from the Materials Project"}, "ground_state": {"method": "r²SCAN+U", "program": "dft", "energy_above_hull_meV_per_atom": 0, "magnetic_order": "antiferromagnetic", "kind_of_order_is_decided_in_this_method": false}, "notes_on_the_results": {"notes": ["The zone's boundary is listed only where a wave doubles the cell. The softest mode there has 60% of its kinetic energy on Cs, 25% on F and 16% on Fe, and moves the atoms mostly perpendicular to c.", "The forces are those of its calculated antiferromagnetic order at 0 K.", "The remaining notes are on the crystal's structure and ground state.", "The magnetic order is undecided, since the lowest states are too close to rank with confidence."]}, "run_times": {"this_property": ["r²SCAN+U single point (28 atoms, 32 k-points, spin-polarised): 58 s on 4 vCPUs (AMD EPYC).", "r²SCAN+U single point, 44 runs (spin-polarised): from 22 s (28 atoms, 32 k-points) to 96 s (56 atoms, 16 k-points) on 16 vCPUs, summing to 32 min.", "PBEsol+U single point (28 atoms, 32 k-points, spin-polarised): 22 s on 4 vCPUs (AMD EPYC).", "PBEsol+U single point (28 atoms, 108 k-points, spin-polarised): 15 s on 16 vCPUs (AMD EPYC).", "PBEsol+U relaxation (28 atoms, 32 k-points, spin-polarised, 7 steps): 20 s on 16 vCPUs (AMD EPYC).", "PBEsol+U single point with band energies, 2 runs (28 atoms, 108 k-points, spin-polarised): 23 s (bands at 12 k-points) and 51 s (bands at 41 k-points) on 16 vCPUs (AMD EPYC).", "PBEsol+U DFPT permittivity and Born charges with their ground state (28 atoms, 32 k-points, further k-points of its own for the field's response, spin-polarised): 44 s on 16 vCPUs (AMD EPYC).", "phonopy, phonon spectrum and thermal properties from given force constants (28 atoms): 5 s on 4 vCPUs (AMD EPYC).", "phonopy, phonon density of states from given force constants (28 atoms): 3 s on 4 vCPUs (AMD EPYC).", "phonopy, phonon dispersion from given force constants (28 atoms): 1 s on 4 vCPUs (AMD EPYC).", "Together these used 9.4 vCPU-hours."]}}